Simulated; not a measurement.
{"formula": "TaVAl", "space_group": "Imma", "property": "relaxed structure and formation energy", "method": {"name": "r²SCAN", "program": "dft", "known_error": "On magnetic metals in our tests, it missed measured formation enthalpies by 0.08 eV per atom and volumes by 2% on average. Its competing phases and elements may have used any of our builds. Put on one zero, their energies agreed within 0.13 meV per atom in nine of ten, but about one magnetic run in fifty ended in another state."}, "notes": ["A learned potential took the relaxation's first steps, and DFT finished it. No distortion of lower symmetry was looked for, except any that an order of spins or orbitals brings, so the crystal may be unstable against one.", "In our tests the cohesive energies of 22 transition metals missed by 0.4 eV per atom on average, and a compound carries its elements' errors in proportion.", "The states at the Fermi level are averaged over about 0.1 eV.", "The formation energy is relative to bcc Ta, bcc V and fcc Al."], "caution": "Some of these results are doubtful; see the notes after them.", "structure": {"cell": {"a": 4.975, "b": 5.081, "c": 7.325}, "sites": [["Ta", "4e", 0, 0.25, 0.6268], ["V", "4c", 0.25, 0.25, 0.25], ["Al", "4a", 0, 0, 0]], "relaxed_in": "r²SCAN", "before_relaxation": {"source": "a calculated one from the Alexandria database", "space_group": "Imma", "cell": {"a": 4.985, "b": 5.113, "c": 7.335}, "sites": [["Ta", "4e", 0, 0.25, 0.6262], ["V", "4c", 0.25, 0.25, 0.25], ["Al", "4a", 0, 0, 0]]}}, "values": {"formation_energy_eV_per_atom": -0.254, "energy_above_hull_meV_per_atom": 70, "cohesive_energy_eV_per_atom": 5.66, "band_gap_eV": 0.0, "states_at_fermi_level_per_eV_per_atom": 0.65, "unenhanced_sommerfeld_coefficient_mJ_per_K2_per_mol_of_atoms": 1.54, "density_g_per_cm3": 9.29, "volume_Å3_per_atom": 15.43, "magnetic_order": "antiferromagnetic", "kind_of_order_is_decided_in_this_method": true, "net_moment_μB_per_formula_unit": 0.0, "formation_energy_with_spin_orbit_eV_per_atom": -0.257, "band_gap_with_spin_orbit_eV": 0.0, "states_at_fermi_level_with_spin_orbit_per_eV_per_atom": 0.65, "dimensions_of_bonding": 3, "is_polar": false, "nearest_neighbours_Å": {"V–V": 2.49, "Al–Al": 2.54, "Ta–Al": 2.94}, "neighbours": {"Ta": "6 Al (4 at 2.94 and 2 at 3.01 Å), 6 V (4 at 2.97 and 2 at 3.03 Å) and 4 Ta (2 at 3.07 and 2 at 3.15 Å)", "V": "2 V at 2.49 Å, 4 Al at 2.55 Å and 6 Ta (4 at 2.97 and 2 at 3.03 Å) [icosahedron]", "Al": "2 Al at 2.54 Å, 4 V at 2.55 Å and 6 Ta (4 at 2.94 and 2 at 3.01 Å) [icosahedron]"}, "lowest_mixture_of_other_formulas": [{"formula": "TaV2Al", "space_group": "Fm-3m", "share_of_atoms": 0.667, "formation_energy_eV_per_atom": -0.322, "structure_is_by_analogy": true}, {"formula": "Ta2Al", "space_group": "P4_2/mnm", "share_of_atoms": 0.2, "formation_energy_eV_per_atom": -0.302, "structure_is_from": "the Materials Project"}, {"formula": "TaAl3", "space_group": "I4/mmm", "share_of_atoms": 0.133, "formation_energy_eV_per_atom": -0.369, "structure_is_from": "the Materials Project"}], "energy_above_that_mixture_meV_per_atom": 70}, "notes_on_the_results": {"notes": ["The values with spin–orbit coupling rest on a further run, with no atom moved and the spins started along c. All the others leave it out. The coupling's change in the states at the Fermi level is only rough, above all near a band's edge, since its tetrahedra aren't corrected for the bands' curvature.", "The hull is built from a list of measured and predicted phases of these elements, in the same method. Most of those were relaxed by a learned potential and then loosely by DFT, which in a few left the potential's cell as it was. Where a further search of such a phase's structure and magnetic order ended lower and lowers the hull, that result counts.", "Another structure of this formula, one built by analogy with a form of TaZnAl, in space group Amm2, lies 9 meV per atom below the crystal. That structure has a formation energy of −0.263 eV per atom and 15.3 Å³ per atom, and is listed with 12 atoms in its primitive cell. On its own mesh of k-points, that structure's gap is zero in r²SCAN.", "The relaxed crystal is itself among the listed phases, one from Alexandria.", "Only some starts reach its moments, and DFT often gives such a metal moments that the real one lacks, so this one's may not be real."]}, "run_times": {"relaxation_and_ground_state": ["The learned potential PET-OMat, first guess at the structure, which DFT may not use (6 atoms): 7 s on 4 vCPUs (Intel Xeon).", "r²SCAN single point, 17 runs: from 3 s (6 atoms, 7×7×7 k-mesh, light settings) to 42 s (12 atoms, 192 k-points, spin-polarised, light settings) on 4 vCPUs, summing to 4.5 min.", "r²SCAN relaxation, 5 runs: from 10 s (6 atoms, 432 k-points, 5 steps) to 57 s (12 atoms, 480 k-points, spin-polarised, 5 steps) on 4 vCPUs, summing to 2.2 min.", "r²SCAN single point with band energies (12 atoms, 480 k-points, bands at 220 k-points, spin-polarised): 57 s on 4 vCPUs (AMD EPYC 9R05).", "r²SCAN single point with density of states (12 atoms, 96 k-points, 768-point k-mesh for the density of states, spin-polarised): 27 s on 4 vCPUs (AMD EPYC 9R45).", "r²SCAN+SOC single point with density of states (12 atoms, 96 k-points, 768-point k-mesh for the density of states): 13 min on 4 vCPUs (Intel Xeon 6975P-C).", "Together these used 86 vCPU-minutes."]}}